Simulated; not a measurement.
{"formula": "Ti2Ta2VB6", "space_group": "Cmmm", "property": "relaxed structure and formation energy", "method": {"name": "r²SCAN", "program": "dft", "known_error": "On alloys and other crystals with few anions or none in our tests, it missed measured formation enthalpies by 0.05 eV per atom and volumes by 1.5% on average. Its competing phases and elements may have used any of our builds. Put on one zero, their energies agreed within 0.13 meV per atom in nine of ten, but about one magnetic run in fifty ended in another state."}, "notes": ["A learned potential took the relaxation's first steps, and DFT finished it. No distortion of lower symmetry was looked for, except any that an order of spins or orbitals brings, so the crystal may be unstable against one.", "The values with spin–orbit coupling rest on a further run, with no atom moved. All the others leave it out.", "The hull is built from a list of measured and predicted phases of these elements, in the same method. Most of those were relaxed by a learned potential and then loosely by DFT, which in a few left the potential's cell as it was.", "In our tests the cohesive energies of 22 transition metals missed by 0.4 eV per atom on average, and a compound carries its elements' errors in proportion.", "The states at the Fermi level are averaged over about 0.1 eV.", "A label such as B1 counts that element's sites, in the structure's order.", "The formation energy is relative to ω-Ti (lower in r²SCAN than its usual form), bcc Ta, bcc V and α-rhombohedral B.", "Our list of phases has no other structure of this formula, so none was compared."], "structure": {"cell": {"a": 3.061, "b": 22.33, "c": 3.221}, "sites": [["Ti", "4i", 0, 0.3887, 0], ["Ta", "4j", 0, 0.1921, 0.5], ["V", "2a", 0, 0, 0], ["B", "4i", 0, 0.2725, 0], ["B", "4j", 0, 0.0791, 0.5], ["B", "4j", 0, 0.4616, 0.5]], "relaxed_in": "r²SCAN", "before_relaxation": {"source": "a calculated one from the Open Quantum Materials Database", "space_group": "Cmmm", "cell": {"a": 3.065, "b": 22.391, "c": 3.229}, "sites": [["Ti", "4i", 0, 0.3888, 0], ["Ta", "4j", 0, 0.1918, 0.5], ["V", "2a", 0, 0, 0], ["B", "4i", 0, 0.2723, 0], ["B", "4j", 0, 0.0789, 0.5], ["B", "4j", 0, 0.4616, 0.5]]}}, "values": {"formation_energy_eV_per_atom": -0.899, "energy_above_hull_meV_per_atom": 83, "cohesive_energy_eV_per_atom": 7.0, "band_gap_eV": 0.0, "states_at_fermi_level_per_eV_per_atom": 0.19, "unenhanced_sommerfeld_coefficient_mJ_per_K2_per_mol_of_atoms": 0.46, "density_g_per_cm3": 8.65, "volume_Å3_per_atom": 10.01, "magnetic_order": "none", "formation_energy_with_spin_orbit_eV_per_atom": -0.899, "band_gap_with_spin_orbit_eV": 0.0, "states_at_fermi_level_with_spin_orbit_per_eV_per_atom": 0.2, "dimensions_of_bonding": 3, "is_polar": false, "nearest_neighbours_Å": {"B–B": 1.71, "Ti–B": 2.29, "Ta–B": 2.36, "V–B": 2.38}, "neighbours": {"Ti": "7 B (2 at 2.29, 4 at 2.33 and 1 at 2.60 Å), 4 Ta at 2.86 Å, 2 V at 2.92 Å and 4 Ti (2 at 3.06 and 2 at 3.22 Å)", "Ta": "7 B (4 at 2.36, 2 at 2.41 and 1 at 2.52 Å), 4 Ti at 2.86 Å and 6 Ta (2 at 3.00, 2 at 3.06 and 2 at 3.22 Å)", "V": "12 B (8 at 2.38 and 4 at 2.39 Å), 4 Ti at 2.92 Å and 4 V (2 at 3.06 and 2 at 3.22 Å)", "B1": "2 B at 1.83 Å (113° apart), 6 Ta (4 at 2.36 and 2 at 2.41 Å) and 1 Ti at 2.60 Å", "B2": "2 B at 1.78 Å (119° apart), 4 Ti at 2.33 Å, 2 V at 2.39 Å and 1 Ta at 2.52 Å", "B3": "3 B (1 at 1.71 and 2 at 1.78 Å), 2 Ti at 2.29 Å and 4 V at 2.38 Å"}, "lowest_mixture_of_other_formulas": [{"formula": "TiB2", "space_group": "P6/mmm", "share_of_atoms": 0.545, "formation_energy_eV_per_atom": -1.115, "structure_is_from": "the Materials Project"}, {"formula": "Ta2VB2", "space_group": "P4/mbm", "share_of_atoms": 0.455, "formation_energy_eV_per_atom": -0.822, "structure_is_by_analogy": true}], "energy_above_that_mixture_meV_per_atom": 83}, "notes_on_the_results": {"notes": ["No lower state came from starting with parallel or opposed spins."]}, "run_times": {"relaxation_and_ground_state": ["The learned potential PET-OMat, first guess at the structure, which DFT may not use (11 atoms): 8 s on 4 vCPUs (AMD EPYC).", "r²SCAN single point, 6 runs (11 atoms): from 21 s (100 k-points, spin-polarised) to 48 s (432 k-points, spin-polarised, light settings) on 4 vCPUs (Intel Xeon), summing to 3.2 min.", "r²SCAN single point, 5 runs: from 9 s (11 atoms, 960 k-points) to 28 s (22 atoms, 240 k-points, spin-polarised, light settings) on 16 vCPUs, summing to 68 s.", "r²SCAN relaxation, 2 runs (11 atoms): 6 s (480 k-points, 6 steps) and 9 s (960 k-points, 4 steps) on 16 vCPUs.", "r²SCAN single point with band energies (11 atoms, 560 k-points, bands at 429 k-points): 13 s on 16 vCPUs (Intel Xeon).", "r²SCAN single point with density of states (11 atoms, 200 k-points, 1,600-point k-mesh for the density of states): 7 s on 16 vCPUs (AMD EPYC).", "r²SCAN+SOC single point with density of states (11 atoms, 200 k-points, 1,600-point k-mesh for the density of states): 26 s on 16 vCPUs (Intel Xeon).", "Together these used 48 vCPU-minutes."]}}